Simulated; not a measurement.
{"formula": "Co4Zn3", "space_group": "I4/mmm", "property": "plasma frequency and Fermi velocity", "method": {"name": "r²SCAN", "program": "The DFT code and BoltzTraP2 26.3.1", "known_error": "In our tests on 28 metals, its plasma frequencies missed the measured ones by 13% in the median and were mostly too high, most of all in the magnets Fe and FeSn, at 1.7 and 2.6 times the measured."}, "notes": ["BoltzTraP2 interpolated the bands from 1596 irreducible k-points. The sums over the Fermi surface are at 300 K, without spin–orbit coupling. The plasma frequency is Drude's, unscreened. All electrons are taken to have one mean free path λ, which isn't calculated. Correlations that make electrons heavier are left out.", "These are the figures of the magnetic order that is given, and can change much with that order.", "The remaining notes are on the crystal's structure and ground state.", "r²SCAN puts the magnetic metals Cr, Fe and Co too low in energy beside many of their compounds, so one that has been made can seem unstable, most of all where that element is among its competing phases.", "r²SCAN can give a metal moments that are too large, or that the real one lacks, and can choose the wrong order."], "structure": {"cell": {"a": 2.627, "c": 24.105}, "sites": [["Co", "4e", 0, 0, 0.1358], ["Co", "4e", 0, 0, 0.4268], ["Zn", "2a", 0, 0, 0], ["Zn", "4e", 0, 0, 0.2912]], "relaxed_in": "r²SCAN", "starting_structure": "a calculated one from the Alexandria database"}, "values": {"plasma_frequency_eV": 6.58, "rms_fermi_velocity_1e5_m_per_s": 6.3, "resistivity_times_mean_free_path_1e-16_ohm_m2": 8.44, "lowest_plasma_frequency_eV": 5.85, "highest_plasma_frequency_eV": 6.91, "resistivity_times_mean_free_path_along_best_axis_1e-16_ohm_m2": 6.95, "resistivity_times_mean_free_path_along_worst_axis_1e-16_ohm_m2": 14.8, "spin_polarisation_of_current_percent": 52}, "ground_state": {"method": "r²SCAN", "program": "dft", "energy_above_hull_meV_per_atom": 58, "magnetic_order": "ferromagnetic"}, "notes_on_the_results": {"notes": ["The plasma frequency is 6.91 eV in the ab plane and 5.85 along c, with a root mean square of 6.58.", "The resistivity times λ is 6.95 × 10⁻¹⁶ Ω m² in the ab plane and 14.8 along c, with a harmonic mean of 8.44.", "The mean plasma frequency is 5.74 eV for the majority spin and 3.22 eV for the minority spin, which add in squares. In these sums the two spins have 0.15 and 0.35 states per eV and atom, with root-mean-square velocities of 10.2 and 3.67 × 10⁵ m/s. With one relaxation time, the current's spin polarisation is 52%, in favour of the majority spin."]}, "run_times": {"this_property": ["r²SCAN single point with band energies, 9 runs (7 atoms, 1,600 k-points, spin-polarised): from 14 s (bands at 108 k-points) to 26 s (bands at 320 k-points) on 16 vCPUs (AMD EPYC), summing to 2.9 min.", "BoltzTraP2, band interpolation and Boltzmann transport, 4 runs (7 atoms, 18 bands): from 28 s (108 irreducible k-points) to 66 s (1,596 irreducible k-points) on 4 vCPUs (AMD EPYC), summing to 2.6 min.", "Together these used 57 vCPU-minutes."]}}